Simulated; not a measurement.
{"formula": "Sr3Cu2Fe2O5S2", "space_group": "I4/mmm", "property": "band gap", "method": {"name": "HSE06, without phonons or spin–orbit coupling", "program": "dft", "known_error": "In our tests on 44 magnetic insulators of 3d metals, HSE06 missed the measured gap, mostly an edge of absorption, by 0.7 eV on average, and was usually too wide."}, "notes": ["Whether the gap is direct is judged in the zone of the magnetic cell, which is twice as large as the crystal's primitive cell and folds its bands.", "The remaining notes are on the crystal's structure and ground state.", "r²SCAN can choose the wrong magnetic order, or give one to a crystal that really has none."], "values": {"band_gap_eV": 2.32, "gap_type": "direct", "least_direct_gap_eV": 2.32}, "structure": {"cell": {"a": 3.901, "c": 26.477}, "sites": [["Sr", "2a", 0, 0, 0], ["Sr", "4e", 0, 0, 0.1414], ["Cu", "4d", 0, 0.5, 0.25], ["Fe", "4e", 0, 0, 0.4291], ["O", "2b", 0, 0, 0.5], ["O", "8g", 0, 0.5, 0.0811], ["S", "4e", 0, 0, 0.3028]], "relaxed_in": "r²SCAN", "starting_structure": "a calculated one from the Materials Project"}, "ground_state": {"method": "r²SCAN", "program": "dft", "energy_above_hull_meV_per_atom": 0, "band_gap_eV": 0.88, "magnetic_order": "antiferromagnetic"}, "run_times": {"this_property": ["HSE06 single point with band energies (28 atoms, 20 k-points, bands at 3 k-points, spin-polarised): 1.7 min on 16 vCPUs (AMD EPYC)."]}}